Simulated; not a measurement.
{"material": "perovskite SrTiO₃ with 1 Hf for Ti in 4 formula units, as a (110) film at −2% biaxial strain", "wanted": "its permittivity, soft modes and gap, as a capacitor's dielectric", "series": ["perovskite SrTiO₃ with 1 Hf for Ti in 4 formula units, as a (hkl) film at −2% biaxial strain: the film's plane changes", "perovskite SrTiO₃ with 1 M for Ti in 4 formula units, as a (110) film at −2% biaxial strain: M changes", "perovskite SrTiO₃ with 1 Hf for Ti in 4 formula units, as a (110) film under biaxial strain: the strain changes"], "method": "Plane-wave PAW DFT in VASP 6.6.1 (a patched build, r10), at 0 K and without spin, in a neutral periodic cell, Sr₄Ti₃HfO₁₂. It has a cutoff of 600 eV, mostly the GW potentials, a correction for Pulay stress, and 16 k-points, moved a quarter of a step off Γ. The learned potential PET-MAD searched for distortions from 33 shaken starts, and PBEsol relaxed its lowest 2 minima and went on from the lowest. Each functional relaxed the atoms and the lattice itself, and went on downhill wherever a vibration at Γ was unstable, alone or with a strain, whose stiffness was taken from the learned potential. So only distortions with this cell's period were tried. The film is a bulk cell with no surfaces, which can stretch and shear out of its plane. Its strain is counted from the stress-free cell's lattice in the same functional, made cubic at its own volume, and is positive in tension. Force constants are by central differences: along all 57 directions in PBEsol, and along the soft and polar ones (17 in r²SCAN+rVV10 and 17 in the LDA) in the others, with PBEsol's between the rest. Optical permittivities and Born charges are by perturbation theory, which VASP doesn't have for meta-GGAs. So each permittivity that is labelled r²SCAN+rVV10 has that functional's structure and forces, but PBEsol's optical part and Born charges on that structure. For fields of 1 MV/cm, the atoms are relaxed at fixed strain under the field's forces on their zero-field Born charges, with the symmetry that the field leaves. Gaps are on a finer mesh through Γ. A hybrid's is for the r²SCAN+rVV10 structure, as PBEsol's gap there plus the hybrid's change from it on a coarse mesh. The dielectric-dependent hybrid is PBE0 with its share of exact exchange set to 1 over PBEsol's mean optical permittivity there.", "definitions": "Permittivities are relative and at fixed strain, for one domain with classical ions at 0 K, and have no part from moving walls, hopping defects or carriers. a, b and c are the conventional axes of the ideal perovskite structure, as this cell deforms them. Where it shears them, values along a, b and c are along the three perpendicular directions that lie nearest to them. A mean is a third of the trace. A numerical range is for every force constant being 0.1 eV/Å² stiffer or softer, and a permittivity is given as over a value where a direction that carries a dipole is too flat to resolve. The permittivity between two fields is the change in electric displacement over the change in field, each applied to the relaxed cell. An axis's soft mode is the lowest transverse vibration that gives at least a tenth of the ions' permittivity along it, or else the one that gives most. Where several give about a tenth, a slight change in the forces can change which that is. Even with no strain, a film's plane can split equal vibrations, and so their share. A negative frequency is an imaginary one. A polar distortion is one that allows a polarisation which the ions on their ideal sites wouldn't, and may be only a dopant's off-centring. Shifts are from the nearest ideal sites, less the anions' mean shift. Their polarisation has no part from the electrons, and includes that of the atoms that move around a dopant or vacancy, which isn't ferroelectricity. Space groups hold within 0.012 Å, and coordinations are Hoppe's effective ones. A cell's framework is the bonds of the cations on Ti's sites, up to 1.3 times each one's mean length. The cell counts as its phase while it keeps most of the ideal framework's bonds, gains few others, and keeps roughly its shape, so it may be tilted, distorted, or rebuilt around a dopant.", "known_errors": ["Against measurements, where the first method is judged by marks that were set beforehand. In these checks alone, a cell with any polar distortion counts as having a 1/ε of 0, since none of the measured crystals is ferroelectric.", "1/ε of titanates and KTaO₃ at room temperature, in r²SCAN+rVV10, PBEsol and the LDA: 5 values are off by a mean 46%, 61% and 32%, or with signs −43%, −61% and −12% (mark 20%). That misses. Scored again afterwards, with each polar cell's own permittivity: 5 values are off by a mean 36%, 42% and 32%, or with signs −33%, −41% and −12%.", "1/ε of rutile, titanates and BaZrO₃ under 50 K, in r²SCAN+rVV10, PBEsol and the LDA: 6 values are off by a mean 32%, 49% and 31%, or with signs −27%, −49% and −2.7% (mark 20%). That misses.", "1/ε between undoped oxides or their axes, in r²SCAN+rVV10, PBEsol and the LDA: 20 changes are off by 23%, 24% and 26% of their mean size (mark 50%); the sign is right in 20, 20 and 20 of 20 (mark 80%). That passes. Scored again afterwards, with each polar cell's own permittivity: 20 changes are off by 24%, 26% and 26% of their mean size; the sign is right in 20, 19 and 20 of 20.", "1/ε with doping or alloying, in rutile, perovskites and MgO, where Al in rutile has only a sign, in r²SCAN+rVV10, PBEsol and the LDA: 7 changes are off by 132%, 122% and 136% of their mean size (mark 50%); the sign is right in 8, 5 and 7 of 10 (mark 80%). That misses. Scored again afterwards, with each polar cell's own permittivity: 7 changes are off by 62%, 72% and 63% of their mean size; the sign is right in 8, 6 and 7 of 10.", "Whether a crystal, alloy or strained film is ferroelectric when cold, in r²SCAN+rVV10, PBEsol and the LDA: it's right in 17, 15 and 17 of 19 (mark 80%). That passes.", "Anatase's soft mode under strain, with no measurement on strained rutile, in r²SCAN+rVV10, PBEsol and the LDA: 3 changes are off by 113%, 121% and 62% of their mean size (mark 50%); the sign is right in 3, 3 and 3 of 3 (mark 100%). That misses.", "SrTiO₃'s permittivity between ±1 MV/cm at room temperature, from a fit that is probably extrapolated, and which of two directions in rutile a field lowers more, in r²SCAN+rVV10, PBEsol and the LDA: 1 value is off by 39%, 54% and 17%, or with signs 39%, 54% and 17% (mark 30%); the sign is right in 1, 1 and 1 of 1 (mark 100%). That misses.", "Undoped oxides' soft modes at room temperature, in r²SCAN+rVV10, PBEsol and the LDA: 11 values are off by a mean 17%, 27% and 15%, or with signs −14%, −27% and −9% (mark 15%). That misses.", "Lattice constants from rutile to RuO₂, IrO₂ and SnO₂, in r²SCAN+rVV10, PBEsol and the LDA: 6 changes are off by 10%, 17% and 16% of their mean size (mark 20%); the sign is right in 6, 6 and 6 of 6 (mark 100%). That passes.", "Undoped oxides' lattice constants at room temperature, in r²SCAN+rVV10, PBEsol and the LDA: 12 values are off by a mean 0.2%, 0.3% and 1.2%, or with signs −0.2%, −0.3% and −1.2% (mark 0.5%). That passes.", "Undoped oxides' optical permittivity, which for the first method is PBEsol's on its structure, in r²SCAN+rVV10, PBEsol and the LDA: 7 values are off by a mean 15%, 16% and 15%, or with signs 15%, 16% and 15% (mark 10%). That misses.", "Undoped oxides' gaps, mostly optical ones, in HSE06, the dielectric-dependent hybrid, r²SCAN+rVV10, PBEsol and the LDA: 18 values are off by a mean 8%, 6%, 29%, 42% and 40%, or with signs −2.6%, 3.0%, −29%, −42% and −40% (mark 10%); 11 changes are off by 38%, 20%, 38%, 48% and 43% of their mean size (mark 50%); the sign is right in 10, 11, 10, 9 and 10 of 11 (mark 80%). That passes.", "Undoped SrTiO₃ is slightly ferroelectric here in r²SCAN+rVV10 and PBEsol, but not in the LDA, so a change that undoes this can raise its permittivity. The real crystal isn't polar even when cold, because of its ions' quantum motion, which is left out here.", "A ferroelectric cell's permittivity is that of one frozen domain. So a dopant or strain that makes it more polar can lower it here, and yet raise it at room temperature, by bringing the Curie point nearer. No such permittivity has a check against measurements.", "A finer k-mesh moved a soft mode's force constant by up to 0.1 eV/Å² in rutile, anatase and SrTiO₃, which is about 3% of a permittivity of 100, and 30% of one of 1,000. Equivalent axes can differ by as much. Four cases were repeated whole on finer meshes, which moved their gaps by under 1%.", "In the first 63 repeats in Quantum ESPRESSO, with other potentials, PBEsol's 1/ε differed by a median 3%. Soft crystals differed more: KTaO₃'s permittivity was about 330 here and 2,500 there, and BaO's 109 and 75.", "A doped cell is one arrangement, and not an average over them. So the arrangement, and the cell's shape, can decide the sign of a change, and of a trend with the share.", "The learned potential slightly favours polar forms. Of the first 135 cells that were searched again from another seed, two ended lower, by 1 and 4 meV per formula unit. "], "doubts": ["Some of these results are doubtful; see the notes after them."], "static_permittivity_normal_to_the_film": {"r²SCAN+rVV10": 67.0, "PBEsol": 64.7, "LDA": 110}, "static_permittivity_along_a_b_c": {"r²SCAN+rVV10": [84.1, 83.9, 248], "PBEsol": [82.2, 86.4, 264], "LDA": [152, 132, 168]}, "mean_static_permittivity": {"r²SCAN+rVV10": 139, "PBEsol": 144, "LDA": 151}, "principal_static_permittivities": {"r²SCAN+rVV10": [67.0, 95.7, 253], "PBEsol": [64.3, 96.5, 272], "LDA": [108, 129, 215]}, "optical_permittivity_along_a_b_c": {"PBEsol on the r²SCAN+rVV10 structure": [5.6, 5.59, 5.7], "PBEsol": [5.58, 5.56, 5.68], "LDA": [5.71, 5.68, 5.75]}, "normal to the film": {"static_permittivity's_numerical_range": {"r²SCAN+rVV10": [65.0, 69.2], "PBEsol": [62.6, 67.3], "LDA": [104, 117]}, "permittivity_between_fields_of_±1_MV_per_cm": {"r²SCAN+rVV10": 202, "PBEsol": 216, "LDA": 184}, "polarisation_gained_in_each_field_uC_per_cm2": {"r²SCAN+rVV10": [30.69, 4.96], "PBEsol": [33.06, 5.02], "LDA": [25.7, 6.63]}, "energy_stored_in_each_field_J_per_cm3": {"r²SCAN+rVV10": [2.28, 2.35], "PBEsol": [2.44, 2.42], "LDA": [2.95, 3.02]}}, "soft_mode_along_a_b_c_per_cm": {"r²SCAN+rVV10": [129, 133, 68], "PBEsol": [145, 51, 64], "LDA": [74, 74, 74]}, "its_share_of_the_ions'_permittivity": {"r²SCAN+rVV10": [0.11, 0.1, 0.87], "PBEsol": [0.13, 0.11, 0.87], "LDA": [0.29, 0.15, 0.54]}, "the_cell's_lowest_and_highest_optical_vibration_per_cm": {"PBEsol": [51, 864]}, "gap_eV": {"r²SCAN+rVV10": 2.75, "PBEsol": 2.4, "LDA": 2.25, "HSE06": 3.9, "dielectric-dependent hybrid": 3.98}, "dielectric-dependent_hybrid's_share_of_exact_exchange": 0.178, "space_group": {"r²SCAN+rVV10": "P1, with a polar distortion", "PBEsol": "P1, with a polar distortion", "LDA": "P1, with a polar distortion"}, "a_b_c_A": {"r²SCAN+rVV10": [3.942, 3.933, 3.867], "PBEsol": [3.942, 3.925, 3.863], "LDA": [3.908, 3.885, 3.825]}, "angles_deg": {"r²SCAN+rVV10": [89.9, 89.9, 88.0], "PBEsol": [89.9, 89.9, 88.0], "LDA": [89.9, 89.9, 87.9]}, "volume_per_formula_unit_A3": {"r²SCAN+rVV10": 59.91, "PBEsol": 59.73, "LDA": 58.03}, "mean_polar_shift_of_Ti_along_a_b_c_A": {"r²SCAN+rVV10": [-0.051, -0.053, 0.006], "PBEsol": [-0.056, -0.059, 0.016], "LDA": [-0.034, -0.041, 0.001]}, "polarisation_of_the_ions'_shifts_by_formal_charges_uC_per_cm2": {"r²SCAN+rVV10": 8.2, "PBEsol": 9.3, "LDA": 6.0}, "mean_angle_at_the_anions_that_join_octahedra_deg": {"r²SCAN+rVV10": 165.6, "PBEsol": 164.4, "LDA": 163.8}, "as_a_film": {"normal_along_a_b_c": [0.71, 0.71, 0.0], "mean_stress_in_the_plane_GPa": {"r²SCAN+rVV10": -7.3, "PBEsol": -6.7, "LDA": -7.4}, "energy_over_the_stress-free_cell_meV_per_formula_unit": {"r²SCAN+rVV10": 63.8, "PBEsol": 57.2, "LDA": 62.3}}, "what_explains_them_in_r²SCAN+rVV10": {"by_element": {"Sr": {"mean_bond_A": 2.698, "shortest_bond_A": 2.511, "coordination": 10.4, "largest_shift_A": 0.09, "mean_PBEsol_born_charge_along_a_b_c_e": [2.56, 2.53, 2.52]}, "Hf": {"mean_bond_A": 2.037, "shortest_bond_A": 2.019, "coordination": 6.0, "largest_shift_A": 0.02, "mean_PBEsol_born_charge_along_a_b_c_e": [6.41, 6.48, 6.57]}, "Ti": {"mean_bond_A": 1.941, "shortest_bond_A": 1.886, "coordination": 5.8, "largest_shift_A": 0.1, "mean_PBEsol_born_charge_along_a_b_c_e": [6.55, 6.51, 6.92]}, "O": {"largest_shift_A": 0.33, "mean_PBEsol_born_charge_along_a_b_c_e": [-3.02, -3.01, -3.12]}}, "framework's_bonds": {"ideal": 24, "lost": 0, "new": 0}, "valence_edge": {"over_the_mean_potential_at_the_oxygen_cores_eV": 121.98, "elements'_shares": {"O": 0.96}}, "conduction_edge": {"over_the_mean_potential_at_the_oxygen_cores_eV": 124.73, "elements'_shares": {"Ti": 0.9, "O": 0.07}}}, "changes": {"from": "perovskite SrTiO₃ with 1 Hf for Ti in 4 formula units, as a (110) film at 0% biaxial strain", "1000 over the static permittivity normal to the film": {"r²SCAN+rVV10": 4.2, "PBEsol": 3.4, "LDA": 2.9, "methods_agree_on_the_sign": "yes"}, "1000 over the mean static permittivity": {"r²SCAN+rVV10": -3.8, "PBEsol": -5.8, "LDA": -1.1, "methods_agree_on_the_sign": "yes"}, "the permittivity between fields of ±1 MV/cm normal to the film": {"r²SCAN+rVV10": -5.0, "PBEsol": -16.0, "LDA": -24.0, "methods_agree_on_the_sign": "too close to tell"}, "the gap, in eV": {"r²SCAN+rVV10": 0.1, "PBEsol": 0.06, "LDA": 0.08, "HSE06": 0.12, "dielectric-dependent hybrid": 0.09, "methods_agree_on_the_sign": "yes"}}, "r²SCAN+rVV10_structure": {"cell_A": [[4.017, 3.997, 0.007], [3.867, -3.867, 0.0], [0.0, 0.0, -7.733]], "fractional_positions": {"Sr": "0.0017 0.0052 0.4925; 0.9931 0.9960 0.0090; 0.4959 0.5053 0.4930; 0.4989 0.4943 0.0047", "Hf": "0.0000 0.5002 0.7497", "Ti": "0.9853 0.5005 0.2517; 0.4995 0.9999 0.7490; 0.4862 0.0002 0.2477", "O": "0.0523 0.4888 0.4913; 0.9577 0.5103 0.0088; 0.2295 0.2125 0.7780; 0.4591 0.0059 0.4984; 0.2560 0.2495 0.2248; 0.5464 0.9939 0.0022; 0.2888 0.7252 0.7674; 0.2534 0.7521 0.2322; 0.7136 0.2750 0.7317; 0.7729 0.7874 0.7236; 0.7559 0.2489 0.2680; 0.7537 0.7489 0.2761"}}, "notes_on_the_results": {"doubts": ["The dopants have one of several orientations to the film, the same at every strain. In the stress-free cell, PBEsol's permittivity is 112 normal to this plane, and 83.7 to 128 over the planes that are equivalent without dopants or distortions.", "In r²SCAN+rVV10, PBEsol and the LDA a field of 1 MV/cm seems to switch the cell to another polarisation or form, which may even lie slightly lower, so the permittivity between the fields includes that jump, and may not be reversible.", "In r²SCAN+rVV10, PBEsol and the LDA the cell is polar, so its permittivity may be a frozen ferroelectric's, and far from that at room temperature."]}, "run_times": ["a search with the learned potential PET-MAD, 2 runs (20 atoms): 65 to 67 s each on 16 vCPUs (Intel Xeon).", "PBEsol relaxation in VASP, 6 runs (20 atoms): 147 to 389 s each on 16 vCPUs (AMD EPYC, Intel Xeon).", "PBEsol forces on displaced atoms in VASP, 14 runs (20 atoms): 642 to 1,220 s each on 16 vCPUs (AMD EPYC, Intel Xeon).", "r²SCAN+rVV10 relaxation in VASP, 3 runs (20 atoms): 609 to 1,263 s each on 16 vCPUs (AMD EPYC).", "PBEsol permittivity and Born charges by perturbation theory in VASP, 3 runs (20 atoms): 545 to 1,125 s each on 16 vCPUs (AMD EPYC, Intel Xeon).", "r²SCAN+rVV10 forces on displaced atoms in VASP, 17 runs (20 atoms): 544 to 1,258 s each on 16 vCPUs (AMD EPYC, Intel Xeon).", "r²SCAN+rVV10 relaxation under constant forces in VASP, 4 runs (20 atoms): 734 to 1,290 s each on 16 vCPUs (AMD EPYC, Intel Xeon).", "r²SCAN+rVV10 levels on a fine mesh in VASP (20 atoms): 444 s on 16 vCPUs (AMD EPYC).", "PBEsol relaxation under constant forces in VASP, 2 runs (20 atoms): 346 to 708 s each on 16 vCPUs (AMD EPYC).", "PBEsol levels on a fine mesh in VASP, 3 runs (20 atoms): 200 to 279 s each on 16 vCPUs (AMD EPYC, Intel Xeon).", "LDA relaxation in VASP, 2 runs (20 atoms): 330 to 380 s each on 16 vCPUs (AMD EPYC).", "LDA forces on displaced atoms in VASP, 6 runs (20 atoms): 507 to 774 s each on 16 vCPUs (AMD EPYC, Intel Xeon).", "LDA permittivity and Born charges by perturbation theory in VASP (20 atoms): 665 s on 16 vCPUs (AMD EPYC).", "LDA relaxation under constant forces in VASP, 2 runs (20 atoms): 323 to 403 s each on 16 vCPUs (AMD EPYC, Intel Xeon).", "LDA levels on a fine mesh in VASP (20 atoms): 178 s on 16 vCPUs (AMD EPYC).", "HSE06 single point in VASP, 2 runs (20 atoms): 544 to 652 s each on 32 vCPUs (AMD EPYC).", "dielectric-dependent hybrid single point in VASP (20 atoms): 537 s on 32 vCPUs (AMD EPYC)."]}